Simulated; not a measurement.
{"material": "amorphous Hf₄₆Zr₃₆Al₁₈ oxynitride with 13% N", "nominal_atomic_percent": {"Al": 6.44, "Hf": 16.47, "N": 8.35, "O": 55.86, "Zr": 12.89}, "how_its_cells_were_made": "The learned potential PET-MAD-S 1.6 cooled 6 melts of about 101 atoms (starting temperature 4300 to 4400 K) at 95 to 290 K/ps, with its pressure corrected to DFT's, to 45% of their starting temperature, and then to 300 K in a few ps. VASP, in r²SCAN+rVV10 without spin, then relaxed each glass's atoms and volume at 0 K. Springs kept the hot anions from pairing. So fast a quench leaves more disorder than a real glass has, and the composition may really crystallise or unmix.", "cells": 6, "density": {"method": "The volume that VASP's r²SCAN+rVV10 gave after the learned potential's quench.", "known_error": "It was 4% from the measured density (root mean square) in 45 oxide glasses and dense films.", "g_per_cm3": 7.18}, "thermal_conductivity": {"method": "Calculated by the harmonic theory of Allen and Feldman, in r²SCAN+rVV10 without spin, by our plane-wave PAW DFT code. That relaxed each cell's atoms again at its volume, to 0.003 eV/Å, and found its force constants by perturbation theory, at 500 eV and Γ. They were interpolated to 4×4×4 wavevectors, with the long-ranged forces of the Born charges. A mode's diffusivity sums its couplings to the others by the heat flux, and we gave that sum's delta function a Gaussian's standard deviation of 1.2 meV, which is four spacings of the lower half of the modes. The modes have Bose–Einstein statistics, and the structure is frozen at every temperature. Anharmonicity, the long free paths of sound waves, any electrons' heat and a film's interfaces are left out.", "known_error": "It usually reads low, and it failed its check on films. For about 55 bulk oxide glasses at room temperature, it gave a median 0.8 of the measured value, and 0.65 to 1.1 for eight in ten. About a quarter of those were measured as diffusivities, which we multiplied by our own heat capacities. For 19 oxide and nitride films the median was 0.8 too, but that range was 0.5 to 1.6, and it predicted the changes between one laboratory's films no better than assuming none. In–Zn and In–Ga–Zn oxides read 0.45 to 0.75, and no oxide of Hf or Zr could be checked. Other temperatures are nearly unchecked, and the cold values can be much lower still, as Si₃N₄'s was at 100 K.", "numerical_tests": "In tests on three to fourteen oxide cells each, other k-points, a higher cutoff or HSE06 moved the value at 300 K by under 2%. Twice the atoms moved Al₂O₃'s by 2%, and SiO₂'s by −1 ± 8%. VASP's force constants, with our own sum, agreed within 3% in two cells.", "at_300_k_w_per_m_k": 0.862, "its_standard_error_over_the_cells": 0.01, "by_cell_at_300_k_w_per_m_k": {"1": 0.825, "2": 0.847, "3": 0.863, "4": 0.863, "5": 0.91, "6": 0.865}, "thermal_diffusivity_at_300_k_mm2_per_s": 0.345, "by_temperature_w_per_m_k": {"100 K": 0.399, "150 K": 0.569, "200 K": 0.698, "250 K": 0.793, "300 K": 0.862, "400 K": 0.949, "500 K": 0.997, "600 K": 1.03}}, "minimum_thermal_conductivity": {"method": "Cahill and Pohl's formula, for comparison, with the speeds of sound from Voigt's averages of VASP's r²SCAN+rVV10 elastic constants. For those a learned potential proposed how the ions follow a strain.", "known_error": "For about 75 oxides and nitrides, the value at 300 K was a median 1.0 times the measured one, and 0.7 to 1.6 for eight in ten. Such cells' Young's moduli average about a fifth under the measured ones, so the speeds are probably a tenth low.", "longitudinal_and_transverse_speeds_km_per_s": [5.46, 2.87], "at_300_k_w_per_m_k": 1.0, "at_high_temperature_w_per_m_k": 1.2}, "thermodynamics": {"method": "Our harmonic sums over the same r²SCAN+rVV10 modes of our DFT code, at constant volume.", "known_error": "They weren't checked against measurements. They leave out anharmonicity, expansion, the glass transition and the configurational entropy.", "heat_capacity_j_per_g_k": {"100 K": 0.136, "150 K": 0.21, "200 K": 0.27, "250 K": 0.315, "300 K": 0.348, "400 K": 0.391, "500 K": 0.416, "600 K": 0.431}, "vibrational_entropy_at_300_k_j_per_k_and_mole_of_atoms": 18.7, "zero_point_energy_mev_per_atom": 71.4}, "vibrations": {"method": "Our sums over the same harmonic r²SCAN+rVV10 modes and Allen–Feldman diffusivities of our DFT code, with the cells pooled. A participation ratio is 1 where all atoms share a mode's energy equally.", "known_error": "They weren't checked against measurements. In four cells of various glasses, VASP's wavenumbers agreed within about 5 cm⁻¹ (root mean square). So small a cell describes the lowest band poorly, and overstates a localised mode's participation ratio.", "columns": ["per cent of the modes", "their mean diffusivity in mm²/s", "per cent of the conductivity at 300 K", "their mean participation ratio at Γ", "per cent of the infrared intensity at Γ, by the Born charges of every cell"], "by_wavenumber_per_cm": {"0 to 100": [7.8, 0.584, 17.7, 0.2, 0.9], "100 to 200": [17.4, 0.376, 24.5, 0.28, 4.6], "200 to 300": [15.9, 0.313, 17.3, 0.38, 15.5], "300 to 400": [14.2, 0.306, 13.5, 0.38, 23.2], "400 to 500": [14.4, 0.304, 11.8, 0.35, 23.9], "500 to 600": [11.9, 0.289, 7.9, 0.31, 17.0], "600 to 700": [8.1, 0.279, 4.2, 0.29, 7.3], "700 to 800": [7.1, 0.245, 2.6, 0.2, 4.5], "800 to 900": [2.9, 0.132, 0.4, 0.09, 2.6], "900 to 1000": [0.3, 0.036, 0.0, 0.03, 0.5], "1000 to 1100": [0.1, 0.007, 0.0, 0.02, 0.1]}}, "dielectric_response": {"method": "Perturbation theory in r²SCAN+rVV10 by our DFT code, on a shifted 2×2×2 mesh, with the ions' part from the harmonic modes at Γ. One soft mode can dominate that part in a cell, so these are medians over every cell.", "known_error": "These weren't themselves checked against measurements. In 356 oxide cells both constants were a median 2% above those of a method in VASP, whose static constant erred by about 25% against measured oxides. That one was 1.6 to 1.8 times too high for five of nine films with much La or Zr, and only 0.4 to 0.6 of the four highest measured constants, those of Nb₂O₅, SrTa₂O₆, LaLuO₃ and a bismuth borate.", "electronic_dielectric_constant": 4.69, "static_dielectric_constant": 21.3, "mean_born_charges_e": {"Al": 3.07, "Hf": 4.86, "N": -3.06, "O": -2.5, "Zr": 5.02}}, "notes_on_the_results": {"remarks": ["1 of the 6 melts showed Bragg peaks at first, and ended amorphous only when cooled again, faster."]}, "run_times": ["r²SCAN+rVV10 relaxation, perturbation theory with a field and Allen–Feldman sums in our DFT code, 6 runs (98 to 103 atoms): 634 to 754 s each on 16 vCPUs (AMD EPYC)."]}